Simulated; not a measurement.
{"formula": "Ni5ZnGa4", "space_group": "P4/mmm", "property": "orbital make-up of the electronic states", "method": {"name": "r²SCAN, with Löwdin's projections of the states", "program": "our DFT code", "known_error": "In our tests on 61 crystals, our DFT code and VASP agreed within 0.05 eV on a centre and 1 point on a share nine times in ten, but another choice of orbitals often changes a share by 10 to 60% of itself, and typically moves a centre by 0.1 eV, or by 0.3 for an early metal's d and 0.7 for a metal's p."}, "notes": ["Our DFT code projects the states on free atoms' orbitals, made orthogonal by Löwdin's method, and our own script averages over energy, so counts and shares are approximate.", "A shell's centre is the mean energy of the middle 80% of its filled states, over all its element's atoms, and its marks are the means around their 10% and 90% points. Its count includes its share of the bonds, so a formally empty shell has one too.", "In our tests against measurement (in arXiv:1505.05245 and arXiv:2007.11150), r²SCAN put the d states of Zn and Cd 1.6 to 3.2 eV too high.", "Energies are from the Fermi level, and states are counted down to −12 eV, or −17 for Zn 3d, Ga 4s and Ga 4p. A shell may have gaps between its marks, so its centre is a mean and needn't be a level. Weight in a distant band can pull a mark far out, and the centre too.", "Densities of states are of both spins, and are converged to about 5%, except beside narrow peaks and in dips. Those at the Fermi level are averaged over about 0.1 eV, so beside a steep edge they take in its tail.", "The rest of the states lies in shells that aren't named, such as most elements' outer s, or in no orbital, as between the atoms. Most metals' empty p shells aren't projected on, so their neighbours' counts and shares take in part of that weight."], "values": {"filled_shells": {"Ni 3d": {"electrons_per_atom": 9.0, "centre_eV": -2.13, "lower_mark_eV": -3.8, "upper_mark_eV": -1.0}, "Zn 3d": {"electrons_per_atom": 10.0, "centre_eV": -7.53, "lower_mark_eV": -7.9, "upper_mark_eV": -6.9}, "Ga 4s": {"electrons_per_atom": 1.1, "centre_eV": -7.87, "lower_mark_eV": -11.0, "upper_mark_eV": -4.3}, "Ga 4p": {"electrons_per_atom": 2.5, "centre_eV": -4.78, "lower_mark_eV": -9.3, "upper_mark_eV": -1.4}}, "states_at_the_fermi_level_per_eV_per_atom": 0.44, "mean_states_per_eV_per_atom_in_ranges_from_the_fermi_level": {"−1.5 to 0 eV": 0.75, "−0.3 to 0 eV": 0.54, "0 to 0.3 eV": 0.39, "0 to 1.5 eV": 0.28}, "shares_at_the_fermi_level_percent": {"Ni 3d": 62, "Ga 4p": 22, "Ga 4s": 4, "the rest": 12}, "states_at_the_fermi_level_per_eV_per_atom_of_its_element": {"Ni 3d": 0.54, "Zn 3d": 0.011, "Ga 4s": 0.048, "Ga 4p": 0.24}}, "structure": {"cell": {"a": 2.879, "c": 14.295}, "sites": [["Ni", "1a", 0, 0, 0], ["Ni", "2g", 0, 0, 0.2009], ["Ni", "2g", 0, 0, 0.398], ["Zn", "1d", 0.5, 0.5, 0.5], ["Ga", "2h", 0.5, 0.5, 0.1005], ["Ga", "2h", 0.5, 0.5, 0.302]], "relaxed_in": "r²SCAN", "starting_structure": "a calculated one from the Alexandria database"}, "ground_state": {"method": "r²SCAN", "program": "our DFT code", "energy_above_hull_meV_per_atom": 34, "magnetic_order": "none"}, "notes_on_the_results": {"notes": ["Within 1.5 eV of the Fermi level the density of states, per eV and atom and averaged over about 0.1 eV, is highest (2.42) at the lower end of that range. Within 1.5 eV of the Fermi level it is lowest (0.19) at the upper end of that range."]}, "run_times": {"this_property": ["Our DFT code, r²SCAN single point with density of states (10 atoms, 432 k-points, 2,645-point k-mesh for the density of states): 19 s on 16 vCPUs (AMD EPYC)."]}}